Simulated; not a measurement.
{"reaction": "Y(OH)3 → Y(OH)2 + OH", "what": "Loss of OH from trihydroxoyttrium as a radical, in the gas", "ligands": {"OH": "hydroxo"}, "about": "Each species is calculated as one uncharged molecule in vacuum, in its lowest form found, whatever its form in a real solid, liquid or vapour. Molecules are chosen to fill series, and some have never been made.", "series": ["Loss of OH from M(OH)3 as a radical, in the gas", "Loss of X from YX3 as a radical, in the gas", "Loss of OH from Y(OH)Z2 as a radical, in the gas"], "method": {"program": "The DFT code, in Gaussian basis sets, with all electrons and scalar relativity (X2C).", "structures": "Shapes, conformers and spins were searched with the learned potential OrbMol-v2. The lowest few of each spin were then relaxed in PBE0-D3(BJ), which also gave the harmonic vibrations. That used x2c-TZVPPall on C and H, and the energies' basis on other atoms.", "energies": "Single points on those structures, each with a search for lower electronic states, in x2c-TZVPPall (quadruple zeta from K on) with added diffuse functions, and with no counterpoise correction. Open shells are unrestricted, and so is a singlet where that lowers it. Each species has the spin that is lowest in ωB97M-V, which is the main method. ωB97M(2) is a double hybrid. Its second-order term can fail badly for a partly filled d shell, above all in the first row.", "CCSD(T)": "On restricted Hartree–Fock orbitals, in x2c-TZVPPall, plus MP2's change on going to x2c-QZVPPall with added diffuse functions. Hf to Hg instead have cc-pwCVTZ-PP and cc-pwCVQZ-PP, with core potentials. The valence is correlated, with any shells just under it, and the rest is frozen. It isn't extrapolated to a complete basis.", "thermal_terms": "An ideal gas at 1 bar, of rigid rotors with PBE0-D3(BJ)'s unscaled harmonic vibrations. The entropy of modes under about 100 cm⁻¹ is damped by Grimme's formula. Only one conformer counts, so entropies and free energies of floppy molecules are rough. All the methods share these terms, and the spin–orbit shift.", "charges_and_bond_orders": "Intrinsic charges and spin populations come from the DFT code's own form of intrinsic atomic orbitals, and bond orders are Wiberg–Mayer indices in similar orbitals.", "spin_orbit_coupling": "Its shift is that of self-consistent two-component PBE0, in a triple-zeta basis with spin–orbit core potentials on heavy atoms. A light degenerate radical has its first-order lowering instead, and a free F, Cl or Br atom has its hydride's shift plus that lowering (an atom's from the DFT code's built-in PBE atom)."}, "check_against_measurements": "This reaction counts as unchecked, as the check had too few cases like it. On 30 measured transition metals' bond enthalpies (nearly all to F, Cl or methyl, and none of them to Zr or Hf), ωB97M-V is off by a mean of 18 kJ/mol (4.8%), and passes the marks that were set beforehand.", "check_of_the_search": "Of 139 random reactions that were searched again, with 2.5 times the effort and other random starts, 0 of 263 species and 2 of 32 saddles came out over 4 kJ/mol lower. The largest fall in a barrier was 41 kJ/mol (13%). The reaction enthalpies moved by a mean of 0.1 kJ/mol (0.04%). That leaves out 1 whose repeat hadn't ended.", "products_less_reactants": {"enthalpy_at_298_K_kJ_per_mol": {"ωB97M-V": 522.3, "PBE0-D3(BJ)": 496.7, "r²SCAN-D4": 501.3, "ωB97M(2)": 509.9, "CCSD(T)": 516.8}, "agreement": "The 5 values agree on its sign. They span 26 kJ/mol, or 5% of ωB97M-V's.", "its_parts_kJ_per_mol": {"ωB97M-V electronic energy": 530.4, "spin–orbit shift": -0.8, "PBE0-D3(BJ) zero-point energy": -9.9, "heating to 298 K": 2.6}, "PBE0-D3(BJ)_entropy_at_298_K_J_per_mol_K": 148, "ωB97M-V_Gibbs_energy_at_1_bar_kJ_per_mol": {"298 K": 478, "500 K": 448, "700 K": 418}, "D3(BJ)_dispersion's_part_of_PBE0's_value_kJ_per_mol": 1.2}, "the_broken_bond_in_PBE0-D3(BJ)": {"ligand": "OH", "distances_Å": {"Y–O": 2.023}, "bond_order": 0.91, "relaxed_force_constant_N_per_m": 301, "ligand's_intrinsic_charge_e": -0.49, "ligand's_Bader_charge_e": -0.76, "electronic_energy_to_part_the_unrelaxed_fragments_kJ_per_mol": 510, "their_relaxation_afterwards_kJ_per_mol": {"the rest": -6, "the ligand": -1}}, "ceilings_on_the_rate": {"method": "A rough ceiling, as no path was searched: the equilibrium constant, times the rate at which the two products would rejoin if every collision of hard spheres 5 Å across did so, and at most kT/h. A barrier to rejoining, a change of spin or the need to line up makes the real rate lower, perhaps by powers of ten. It's the forward rate alone, in the high-pressure limit, so a small molecule at a reactor's pressure can be far slower, and a surface far faster. The rates aren't checked against measurements, and an error of 10 kJ/mol changes one 8-fold at 300 °C. The methods share their entropies, whose error can be tenfold too, and isn't in the spread.", "200 °C": {"log10_of_the_rate_per_s": {"ωB97M-V": -39.9, "PBE0-D3(BJ)": -37.1, "r²SCAN-D4": -37.6, "ωB97M(2)": -38.5, "CCSD(T)": -39.3}, "spread_across_methods_in_powers_of_ten": 2.8, "in_ωB97M-V": {"set_by": "the products' parting", "ΔH_kJ_per_mol": 521, "log10_of_the_prefactor_of_exp(−ΔH/RT)_per_s": 17.6}}, "300 °C": {"log10_of_the_rate_per_s": {"ωB97M-V": -29.9, "PBE0-D3(BJ)": -27.5, "r²SCAN-D4": -28.0, "ωB97M(2)": -28.7, "CCSD(T)": -29.4}, "spread_across_methods_in_powers_of_ten": 2.3, "in_ωB97M-V": {"set_by": "the products' parting", "ΔH_kJ_per_mol": 520, "log10_of_the_prefactor_of_exp(−ΔH/RT)_per_s": 17.5}}, "400 °C": {"log10_of_the_rate_per_s": {"ωB97M-V": -22.8, "PBE0-D3(BJ)": -20.8, "r²SCAN-D4": -21.2, "ωB97M(2)": -21.9, "CCSD(T)": -22.4}, "spread_across_methods_in_powers_of_ten": 2.0, "in_ωB97M-V": {"set_by": "the products' parting", "ΔH_kJ_per_mol": 519, "log10_of_the_prefactor_of_exp(−ΔH/RT)_per_s": 17.4}}}, "species": [{"species": "Y(OH)3", "name": "trihydroxoyttrium", "formula": "H3O3Y", "spin": "singlet", "starts_relaxed": {"by the learned potential": 32, "by DFT, until clearly higher": 3}, "in_PBE0-D3(BJ)": {"bonds_to_the_centre": [{"ligand": "OH", "count": 3, "distances_Å": {"Y–O": 2.023}, "bond_order": 0.91, "relaxed_force_constant_N_per_m": 301, "ligand's_intrinsic_charge_e": -0.49}], "angles_degrees": {"O–Y–O": [120]}, "centre's_charge_e": {"intrinsic": 1.48, "Bader": 2.29}, "dipole_moment_D": 0.03, "highest_filled_level_eV": -8.0, "orbital_gap_eV": 6.66, "zero_point_energy_kJ_per_mol": 97.1, "entropy_at_298_K_J_per_mol_K": 342, "strongest_harmonic_infrared_bands_[cm⁻¹,km/mol]": [[142, 8], [283, 455], [423, 433], [611, 543], [4015, 327]], "atoms_Å": "Y 0.000 0.000 0.000; O -0.653 0.623 -1.811; H -0.959 0.919 -2.661; O 1.735 0.718 0.752; H 2.549 1.059 1.108; O -1.090 -1.329 1.067; H -1.600 -1.952 1.573"}}, {"species": "Y(OH)2", "name": "dihydroxoyttrium", "formula": "H2O2Y", "spin": "doublet", "⟨S²⟩_in_ωB97M-V": 0.75, "starts_relaxed": {"by the learned potential": 32, "by DFT, until clearly higher": 5}, "in_PBE0-D3(BJ)": {"bonds_to_the_centre": [{"ligand": "OH", "count": 2, "distances_Å": {"Y–O": 1.986}, "bond_order": 1.04, "relaxed_force_constant_N_per_m": 319, "ligand's_intrinsic_charge_e": -0.44}], "angles_degrees": {"O–Y–O": [121]}, "centre's_charge_e": {"intrinsic": 0.87, "Bader": 1.51}, "centre's_intrinsic_spin_population": 1.0, "dipole_moment_D": 0.57, "highest_filled_level_eV": -4.06, "orbital_gap_eV": 2.38, "zero_point_energy_kJ_per_mol": 64.7, "entropy_at_298_K_J_per_mol_K": 306, "strongest_harmonic_infrared_bands_[cm⁻¹,km/mol]": [[309, 127], [369, 222], [626, 156], [647, 66], [4002, 305]], "atoms_Å": "Y 0.000 0.000 0.000; O -0.439 -0.285 -1.916; H -0.861 -0.510 -2.739; O -1.283 -0.507 1.429; H -2.035 -0.821 1.921"}}, {"species": "OH", "name": "hydroxyl radical", "formula": "HO", "smiles": "[OH]", "spin": "doublet", "⟨S²⟩_in_ωB97M-V": 0.753}], "run_times": ["search over shapes, conformers and spins, with the learned potential OrbMol-v2, 3 runs (2 to 7 atoms): 14 to 28 s each on 4 vCPUs (AMD EPYC, Intel Xeon).", "PBE0-D3(BJ) relaxations and vibrations, in the DFT code, 3 runs (2 to 7 atoms): 5 to 326 s each on 4 vCPUs (AMD EPYC).", "single points in four functionals, with PBE0's charges and bond orders, in the DFT code, 3 runs (2 to 7 atoms): 8 to 92 s each on 4 vCPUs (AMD EPYC).", "PBE0 single points without and with spin–orbit coupling, in the DFT code, 3 runs (2 to 7 atoms): 4 to 33 s each on 4 vCPUs (AMD EPYC).", "CCSD(T) in a triple-zeta basis, and MP2 in a quadruple-zeta one, in the DFT code, 2 runs (5 to 7 atoms): 33 to 59 s each on 8 vCPUs (AMD EPYC).", "CCSD(T) in a triple-zeta basis, and MP2 in a quadruple-zeta one, in the DFT code (2 atoms): 3 s on 4 vCPUs (AMD EPYC).", "PBE0-D3(BJ) single points of the two unrelaxed fragments, in the DFT code (5 atoms): 9 s on 4 vCPUs (AMD EPYC)."]}